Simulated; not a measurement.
{"formula": "La3Al2TiO9", "space_group": "C2/m", "property": "electric field gradients and quadrupole couplings", "method": {"name": "r²SCAN+U (U = 1.4 eV on Ti)", "program": "dft", "known_error": "In our tests on 74 crystals, none a known magnet or with a U, 83 quadrupole couplings lay typically 10% from the measured ones, but small ones can be far off, and in four salts with nearly degenerate d orbitals Fe's Mössbauer splittings were mostly 1.6 to 3 times too large."}, "notes": ["The gradients are for atoms at rest. Vzz is the tensor's principal value of largest size. A coupling is the size of eQVzz/h, for the isotope's tabulated quadrupole moment Q (Stone, IAEA, INDC(NDS)-0833, 2021). A site's number counts its element's sites in the structure's order.", "The gradients are those of the magnetic state, whose order, uneven filling of the orbitals or slight distortion can give a site a gradient or an asymmetry that the structure's symmetry forbids. Where it makes a site's atoms differ, the largest is given. An NQR line leaves out the hyperfine field of that order, which would split it.", "The remaining notes are on the crystal's structure and ground state.", "r²SCAN+U can choose the wrong magnetic order, or give one to a crystal that really has none.", "A U can give moments to a compound with one d electron that really has none, as it does the metal SrVO₃, and VO₂, whose ions really pair.", "With a U, an order of the d orbitals can distort a crystal far more than it really does."], "caution": "Some of these results are doubtful; see the notes after them.", "values": {"sites": {"La1": {"Vzz_1e21_V_per_m2": 3.15, "asymmetry": 0.25, "isotope": "139La", "quadrupole_coupling_size_MHz": 15.7, "highest_NQR_line_MHz": 3.34}, "La2": {"Vzz_1e21_V_per_m2": 1.94, "asymmetry": 0.99, "isotope": "139La", "quadrupole_coupling_size_MHz": 9.67, "highest_NQR_line_MHz": 1.85}, "Al": {"Vzz_1e21_V_per_m2": 0.102, "asymmetry": 0.09, "Vzz_axis": "at 14° to its shortest bond (to O)", "isotope": "27Al", "quadrupole_coupling_size_MHz": 0.36, "highest_NQR_line_MHz": 0.108}, "Ti": {"Vzz_1e21_V_per_m2": 6.87, "asymmetry": 0.27, "isotope": "49Ti", "quadrupole_coupling_size_MHz": 41.0, "highest_NQR_line_MHz": 8.72}, "O1": {"Vzz_1e21_V_per_m2": 1.75, "asymmetry": 0.0, "isotope": "17O", "quadrupole_coupling_size_MHz": 1.09, "highest_NQR_line_MHz": 0.326}, "O2": {"Vzz_1e21_V_per_m2": 1.59, "asymmetry": 0.26, "isotope": "17O", "quadrupole_coupling_size_MHz": 0.982, "highest_NQR_line_MHz": 0.291}, "O3": {"Vzz_1e21_V_per_m2": 0.85, "asymmetry": 0.72, "isotope": "17O", "quadrupole_coupling_size_MHz": 0.525, "highest_NQR_line_MHz": 0.145}, "O4": {"Vzz_1e21_V_per_m2": -0.52, "asymmetry": 1.0, "isotope": "17O", "quadrupole_coupling_size_MHz": 0.322, "highest_NQR_line_MHz": 0.085}}}, "structure": {"cell": {"a": 9.456, "b": 5.38, "c": 6.712, "beta": 90.16}, "sites": [["La", "2a", 0, 0, 0], ["La", "4i", 0.3346, 0, 0.6716], ["Al", "4i", 0.3332, 0, 0.1612], ["Ti", "2c", 0, 0, 0.5], ["O", "2b", 0, 0.5, 0], ["O", "4e", 0.25, 0.25, 0], ["O", "4i", 0.1744, 0, 0.3267], ["O", "8j", 0.0842, 0.2547, 0.6781]], "relaxed_in": "r²SCAN+U (U = 1.4 eV on Ti)", "starting_structure": "a calculated one from the Alexandria database"}, "ground_state": {"method": "r²SCAN+U", "program": "dft", "energy_above_hull_meV_per_atom": 37, "magnetic_order": "antiferromagnetic"}, "notes_on_the_results": {"notes": ["By Löwdin's projections, Al's p orbital along the axis of Vzz holds 0.47 electrons, and the two across it 0.47 each on average. These counts move charge from anions to cations, so they compare only between sites with like neighbours, and to about 0.03 electron. In our tests an imbalance of under 0.2 electron followed the gradient poorly.", "Where the asymmetry is near 1, Vzz's sign and axis say little.", "The remaining notes are on the crystal's structure and ground state.", "The crystal's relaxation began in space group P-3m1 with 15 atoms in the primitive cell, and didn't keep that symmetry.", "The electrons with a U may settle in several states, and this is the lowest that a search found in this cell."]}, "run_times": {"this_property": ["r²SCAN+U single point with electric field gradients (30 atoms, 144 k-points, spin-polarised): 32 s on 16 vCPUs (AMD EPYC).", "r²SCAN+U single point (30 atoms, 144 k-points, spin-polarised): 37 s on 16 vCPUs (AMD EPYC).", "Together these used 18 vCPU-minutes."]}}